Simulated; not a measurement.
{"formula": "KMgP", "space_group": "P4/nmm", "property": "surface energy and band edges", "of": {"face": "(0 0 1)", "termination": "K, with P at 1.33 Å beneath it as cut"}, "method": {"name": "r²SCAN on a slab, with HSE06 for the band edges that are marked so", "program": "dft", "known_error": "In our tests on ten faces, ionisation energies were on average 0.4 eV off in HSE06 and 0.8 in r²SCAN, and up to 1.1 and 1.7 too low (MgO), and seven faces' affinities 0.3 and 0.4 eV off on average, and up to 0.9 and 1.2; the surface energy is untested."}, "notes": ["The cut breaks 10.1 K–P (3.44 Å) bonds per nm², for the two new faces together.", "The slab is bare and stoichiometric. A learned potential (PET-OMat) chose its cut and starting positions, from which r²SCAN relaxed it, with its middle held. A reconstruction may have been missed.", "The remaining notes are on the crystal's structure and ground state.", "The gap in r²SCAN is typically 20 to 30% too narrow, by our tests."], "values": {"surface_energy_J_per_m2": 0.18, "ionisation_energy_eV": 1.99, "electron_affinity_eV": -0.31, "ionisation_energy_hse06_eV": 2.24, "electron_affinity_hse06_eV": -0.26, "tensile_surface_stress_averaged_over_directions_N_per_m": 0.5, "outer_atoms_move_out_from_slab_middle_A": {"K": -0.01}}, "structure": {"origin_choice": 2, "cell": {"a": 4.448, "c": 7.562}, "sites": [["K", "2c", 0.25, 0.25, 0.3602], ["Mg", "2a", 0.75, 0.25, 0], ["P", "2c", 0.25, 0.25, 0.8151]], "relaxed_in": "r²SCAN", "starting_structure": "a calculated one from the Materials Project", "slab": {"atoms": 18, "thickness_A": 22.7, "surface_cell": {"a": 4.45, "b": 4.45, "gamma": 90.0}}}, "ground_state": {"method": "r²SCAN", "program": "dft", "energy_above_hull_meV_per_atom": 0, "magnetic_order": "none"}, "notes_on_the_results": {"notes": ["The slab's lowest empty level lies 0.9 eV below the crystal's conduction band. It isn't counted as a state of the face, since it is bound by under 0.7 eV, if at all, and so probably spreads into the vacuum."]}, "run_times": {"this_property": ["The learned potential PET-OMat, first guess at the structure, which DFT may not use (6 atoms): 10 s on 4 vCPUs (Intel Xeon).", "The learned potential PET-OMat, screening and relaxations of candidate slabs, 3 runs (at most 128 atoms): from 59 s (1 face) to 2.1 min (12 faces) on 16 vCPUs, summing to 4.1 min.", "r²SCAN relaxation in a fixed cell (12 atoms, 16 k-points, cell with vacuum, 4 steps): 14 s on 4 vCPUs (Intel Xeon Platinum 8488C).", "r²SCAN single point, 2 runs: 5 s (6 atoms, 100 k-points) and 7 s (12 atoms, 25 k-points, cell with vacuum) on 4 vCPUs (Intel Xeon 6975P-C).", "r²SCAN relaxation in a fixed cell (18 atoms, 16 k-points, cell with vacuum, 2 steps): 14 s on 4 vCPUs (Intel Xeon).", "r²SCAN relaxation in a fixed cell, 4 runs (8 k-points, cell with vacuum): from 9 s (36 atoms, 2 steps) to 19 s (48 atoms, 5 steps) on 16 vCPUs, summing to 58 s.", "r²SCAN single point, 7 runs: from 8 s (6 atoms, 105 k-points) to 34 s (24 atoms, 15 k-points, cell with vacuum) on 4 vCPUs (Intel Xeon), summing to 2.1 min.", "r²SCAN single point, 3 runs (cell with vacuum): from 15 s (36 atoms, 15 k-points) to 31 s (48 atoms, 10 k-points) on 16 vCPUs (Intel Xeon), summing to 62 s.", "r²SCAN single point with band energies, 3 runs (cell with vacuum): from 5 s (18 atoms, 25 k-points, bands at 23 k-points) to 74 s (36 atoms, 15 k-points, bands at 26 k-points) on 16 vCPUs, summing to 1.8 min.", "r²SCAN single point with band energies (6 atoms, 75 k-points, bands at 1 k-point): 4 s on 4 vCPUs (Intel Xeon).", "HSE06 single point with band energies (6 atoms, 75 k-points, bands at 3 k-points): 12 s on 16 vCPUs (AMD EPYC).", "HSE06 single point, 3 runs (cell with vacuum): from 7 s (12 atoms, 9 k-points) to 50 s (30 atoms, 3 k-points) on 16 vCPUs (Intel Xeon), summing to 98 s.", "Together these used 2.8 vCPU-hours.", "These runs were for 3 cuts of its faces together."]}}